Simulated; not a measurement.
{"formula": "CaSn2S5", "space_group": "P-1", "property": "band gap", "method": {"name": "HSE06, without phonons or spin–orbit coupling, but for the values that name the coupling", "program": "dft", "known_error": "In our tests on 150 semiconductors to which it gave 1 to 4 eV, HSE06 missed the measured gap by 0.3 eV on average, and was up to about 1 eV too narrow in ionic ones."}, "notes": ["HSE06's band edges were sought on its k-mesh, at points where the ground state's bands lie at or near their edges, and where its own levels pointed to a narrower gap. So a place that symmetry doesn't fix is usually taken from those bands, and is only rough.", "The change that spin–orbit coupling makes to the gap is from HSE06 made self-consistent with it.", "Coordinates of k are in the reciprocal axes of the conventional cell."], "caution": "The crystal's structure or ground state is in some doubt; see the notes after the results.", "values": {"band_gap_eV": 1.73, "gap_type": "indirect, but nearly direct", "valence_top_at": "near k = (0.23, 0.25, −0.33)", "conduction_bottom_at": "Γ", "least_direct_gap_eV": 1.75, "least_direct_gap_at": "Γ", "band_gap_with_spin_orbit_eV": 1.73, "least_direct_gap_with_spin_orbit_eV": 1.75}, "structure": {"cell": {"a": 6.866, "b": 7.134, "c": 8.988, "alpha": 105.22, "beta": 102.71, "gamma": 106.2}, "sites": [["Ca", "2i", 0.3692, 0.678, 0.2012], ["Sn", "1a", 0, 0, 0], ["Sn", "1b", 0, 0, 0.5], ["Sn", "2i", 0.3051, 0.671, 0.7401], ["S", "2i", 0.0413, 0.6484, 0.8753], ["S", "2i", 0.0953, 0.9034, 0.2428], ["S", "2i", 0.2908, 0.3526, 0.5561], ["S", "2i", 0.331, 0.9045, 0.5926], ["S", "2i", 0.3858, 0.2478, 0.0298]], "relaxed_in": "r²SCAN+rVV10", "starting_structure": "a calculated one from the Alexandria database"}, "ground_state": {"method": "r²SCAN+rVV10", "program": "dft", "energy_above_hull_meV_per_atom": 95, "band_gap_eV": 1.23, "band_gap_with_spin_orbit_eV": 1.24, "magnetic_order": "none"}, "notes_on_the_results": {"notes": ["The remaining notes are on the crystal's structure and ground state.", "Another structure of this formula, one from the Materials Project in space group Pbam, lies 18 meV per atom below the crystal."]}, "run_times": {"this_property": ["HSE06 single point with band energies (16 atoms, 48 k-points, bands at 5 k-points): 37 s on 32 vCPUs (Intel Xeon).", "HSE06 single point with band energies (16 atoms, 12 k-points, bands at 1 k-point): 8 s on 16 vCPUs (AMD EPYC).", "HSE06+SOC single point with band energies (16 atoms, 12 k-points, bands at 1 k-point): 76 s on 32 vCPUs (Intel Xeon).", "Together these used 62 vCPU-minutes."]}}